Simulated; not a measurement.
{"step": "SiH2N(C(CH3)(NCH3))(CH3)* → Me-amd* + SiH2*", "abbreviations": {"Me-amd": "N,N'-dimethylacetamidinate, C4H9N2"}, "face": "CsCl-type RuSi(110)", "about": "Part of a network of reactions for the thermal atomic layer deposition of RuSi on itself. The slab was cut from the crystal at rev-vdW-DF2's lattice (a = 2.931 Å), and is 6.3 Å thick, with its lowest 50% of atoms held and Ru and Si outermost. In rev-vdW-DF2 it had the lowest surface energy of 8 endings of 5 low-index faces that aren't polar, each in its smallest cell, at chemical potentials midway between those of the film's equilibria with its two neighbouring solids. In rev-vdW-DF2's tests of this slab with Cl, CO and an adatom, a finer k-mesh than the energies' moved an energy of adsorption by up to 0.03 eV (1.5%), a wider cell (where the site was the same) by 0.02 eV (1.1%), and more held layers by 0.04 eV (2.2%), where the percentages are of those energies' mean size. The film is taken to be this form of the crystal, though it may grow in another, or be amorphous.", "method": "Plane-wave PAW DFT in our DFT code. rev-vdW-DF2 made the structures and vibrations, from starts that learned potentials proposed, and r²SCAN+rVV10, optB88-vdW and RPBE are single points on those structures. optB88-vdW is close kin to rev-vdW-DF2, so their agreement shows little, and RPBE has no dispersion, so it binds large fragments too weakly. A star marks what is adsorbed. Each fragment is alone in its cell on a clean face, where a film that grows is crowded and rough. Energies are electronic, with no zero-point energy unless they say so. The slab is Ru32Si32, with its lowest 32 atoms held, in a cell of 0.97 nm² by 25 Å, with a dipole correction. Its k-mesh is 2×2 shifted for structures and 3×3 for energies, which are extrapolated from a Gaussian smearing of 0.2 eV. Each energy had a search for lower electronic states. rev-vdW-DF2's also tested for a magnet, and the other methods have spin only where it found one. Wavenumbers are with the slab held still, so by the reduced mass the stretch of a bond to one of its atoms is too low, by up to about half where that atom is much the lighter. Reactants and products are each at their lowest found, and apart, from runs that aren't among those timed here. Atoms count as bonded within 1.22 times the sum of their covalent radii plus 0.1 Å, and hollows of different stacking aren't told apart.", "search": "The learned potential PET-MAD began 18 scans and 40 guesses with the bonds half made, and refined the lowest, which it also tried at 24 other places. Another learned potential climbed from 32 copies of the lowest tops. DFT tried 2 of the lowest paths, and a lower one may exist. Moves between sites and conformers are taken to be faster than the step. One calculator jumped between all these structures, which is the likely cause of any warning on its trajectory's energy.", "known_errors": ["Against 15 barriers of small molecules on Ru, Rh, Ir and NiAl, derived from measurements (three are those of functionals that match molecular beams, one of them RPBE), the mean absolute error was 0.41 eV (46% of the mean size) in rev-vdW-DF2, 0.50 (55%) in r²SCAN+rVV10, 0.35 (39%) in optB88-vdW and 0.16 (18%) in RPBE. On average rev-vdW-DF2 put the 7 from the gas 0.56 eV (77%) too low, the 5 splittings on the surface 0.29 eV (31%) too low and the 3 recombinations 0.28 eV (22%) too high. In rev-vdW-DF2, 29 differences between them of over 0.2 eV (0.87 on average) were 58% off, and 86% had the right sign. So rev-vdW-DF2 missed our pass mark (0.2 eV and 25%, with differences under 50% off and 85% right in sign). RPBE met it. Trends between faces are barely tested. No measured case had a halogen, a precursor or a large ligand, or was on Mo or a silicide.", "A random 162 steps were searched again on PET-MAD alone, about three times as hard and from another seed. In rev-vdW-DF2 its top was over 0.1 eV lower (about 14% of a typical barrier) in 24, and that much higher in 11. Only 10 of the lower ones were converged saddles that lead to the products, and those were at most 0.5 eV lower.", "As a test of the program alone, VASP made r²SCAN+rVV10 single points on the same structures for 1099 steps of smaller fragments without spin. Its barriers differed from our DFT code's by a mean 0.004 eV (0.6% of their mean size), and by at most 0.03."], "outcome": "The top is a saddle that was converged on DFT's forces, with a negative curvature along its mode. DFT relaxations from its two sides gave the structures before and after it. Those could stop at 0.05 eV/Å, so either may be a shelf and no true minimum.", "top_above_the_reactants_eV": {"rev-vdW-DF2": 0.67, "r²SCAN+rVV10": 0.68, "optB88-vdW": 0.75, "RPBE": 0.85, "range": "0.18 eV, 24% of their mean size (0.08 eV without RPBE)"}, "reaction_energy_eV": {"rev-vdW-DF2": 0.3, "r²SCAN+rVV10": 0.34, "optB88-vdW": 0.4, "RPBE": 0.42, "range": "0.12 eV, 33% of their mean size (0.10 eV without RPBE)", "signs": "agree"}, "rates": {"about": "By transition-state theory, at kT/h over the highest in free energy of the top and the two sides, with no tunnelling, diffusion or count of equivalent paths. Where two fragments meet, a constant is per site, and is to be multiplied by both coverages. The adsorbate's atoms vibrate harmonically on a rigid slab, with imaginary modes and those under 50 cm⁻¹ raised to that, which understates the entropy of what is loosely bound.", "°C": [200, 300, 400], "forward": {"rev-vdW-DF2_zero_point_change_to_the_top_eV": -0.05, "rev-vdW-DF2_prefactor_over_the_top_at_300_°C_per_s": "2.3e+12", "log10_rate_constant_per_s": {"rev-vdW-DF2": [5.8, 7.0, 7.8], "r²SCAN+rVV10": [5.6, 6.9, 7.7], "optB88-vdW": [4.9, 6.3, 7.2], "RPBE": [3.8, 5.3, 6.4], "range": [2.0, 1.7, 1.4], "range_without_RPBE": [0.9, 0.7, 0.6]}}, "backward": {"rev-vdW-DF2_zero_point_change_to_the_top_eV": -0.02, "rev-vdW-DF2_prefactor_over_the_top_at_300_°C_per_s": "1.3e+12", "log10_rate_constant_per_s": {"rev-vdW-DF2": [8.5, 9.1, 9.6], "r²SCAN+rVV10": [8.7, 9.3, 9.7], "optB88-vdW": [8.7, 9.3, 9.7], "RPBE": [7.7, 8.5, 9.0], "range": [1.0, 0.8, 0.7], "range_without_RPBE": [0.2, 0.2, 0.1]}}}, "in_rev-vdW-DF2": {"apart": {"SiH2N(C(CH3)(NCH3))(CH3)*": "N to 1 Si; Si to 2 Ru and 1 Si; H to 1 Ru", "Me-amd*": "N to 1 Ru (×2)", "SiH2*": "Si to 2 Ru and 2 Si"}, "along_the_path": {"before": {"eV_against_the_top_on_the_structures_mesh": -0.46, "parting_N11–Si16_Å": 1.89, "bonded": "N to 1 Ru; N to 1 Si; Si to 2 Ru and 1 Si; H to 1 Ru"}, "top": {"eV_against_the_top_on_the_structures_mesh": 0.0, "parting_N11–Si16_Å": 2.67, "bonded": "N to 1 Ru; N to 1 Si; Si to 2 Ru and 2 Si; H to 1 Ru"}, "after": {"eV_against_the_top_on_the_structures_mesh": -0.13, "parting_N11–Si16_Å": 3.32, "bonded": "N to 1 Ru; N to 1 Si; Si to 2 Ru and 1 Si; H to 1 Ru"}}, "at_the_top": {"bonds_to_the_slab_Å": {"N5–Ru(s)": [2.19], "N11–Si(s)": [1.87], "Si16–Ru(s)": [2.29, 2.34], "Si16–Si(s)": [2.59, 2.79], "H18–Ru(s)": [1.69]}, "own_bonds_Å": {"C1–N5": 1.46, "N5–C6": 1.31, "C6–C7": 1.51, "C6–N11": 1.38, "N11–C12": 1.48, "Si16–H17": 1.5, "Si16–H18": 1.82}, "bader_charge_e": -0.3, "bader_charges_e": {"C1": 0.32, "N5": -1.09, "C6": 1.0, "C7": 0.02, "N11": -1.37, "C12": 0.3, "Si16": 1.29}, "work_function_eV": {"clean": 5.14, "with_it": 3.5}, "d_band_centre_of_the_bonded_atoms_when_clean_eV": -1.33, "largest_move_of_a_slab_atom_Å": 0.59, "wavenumbers_cm-1": "98i 64 83 105 113 162 166 183 211 243 249 276 329 364 389 419 450 502 548 555 576 626 788 804 950 1001 1017 1077 1092 1101 1113 1139 1300 1351 1376 1406 1407 1422 1430 1440 1446 1471 1537 1712 2072 2879 2925 2956 2967 2988 3014 3016 3027 3065", "structure_Å": "C1 0.00 0.00 2.85; H2 -0.04 0.04 3.94; H3 -0.86 -0.59 2.47; H4 0.91 -0.54 2.56; N5 0.02 1.32 2.21; C6 -0.23 2.37 2.95; C7 -0.54 2.27 4.43; H8 -1.31 1.51 4.60; H9 -0.93 3.22 4.80; H10 0.34 2.01 5.02; N11 -0.25 3.63 2.39; C12 0.38 4.71 3.18; H13 0.32 5.64 2.60; H14 -0.13 4.87 4.14; H15 1.45 4.49 3.37; Si16 -2.43 5.01 1.73; H17 -2.72 5.13 3.20; H18 -3.11 3.31 1.69; Ru(s) 0.26 1.30 0.04; Si(s) -0.28 3.72 0.52; Si(s) -4.01 6.08 -0.02; Ru(s) -3.05 3.53 0.01; Ru(s) -1.34 5.90 -0.07"}}, "run_times": ["a search for a fragment's poses with the learned potential PET-MAD (82 atoms): 747 s on 16 vCPUs (Intel Xeon).", "a search for a step's saddles with the learned potential PET-MAD (82 atoms): 617 s on 16 vCPUs (AMD EPYC).", "rev-vdW-DF2 search for a saddle and its ends in our DFT code, with the learned potential PET-MAD choosing the steps, 2 runs (82 atoms): 308 to 739 s each on 16 vCPUs (AMD EPYC, Intel Xeon).", "rev-vdW-DF2 relaxation of a slab in our DFT code (64 atoms): 22 s on 16 vCPUs (AMD EPYC).", "rev-vdW-DF2 single point on a slab in our DFT code, with a search for lower electronic states, 3 runs (64 to 82 atoms): 13 to 171 s each on 16 vCPUs (AMD EPYC).", "r²SCAN+rVV10 single point on a slab in our DFT code, with a search for lower electronic states, 2 runs (64 to 82 atoms): 79 to 204 s each on 16 vCPUs (AMD EPYC, Intel Xeon).", "optB88-vdW single point on a slab in our DFT code, with a search for lower electronic states, 2 runs (64 to 82 atoms): 22 to 39 s each on 16 vCPUs (AMD EPYC).", "RPBE single point on a slab in our DFT code, with a search for lower electronic states, 2 runs (64 to 82 atoms): 19 to 25 s each on 16 vCPUs (AMD EPYC).", "searches for saddles and their ends with a learned potential, and not DFT (82 atoms): 20 s on one shared H100.", "rev-vdW-DF2 force constants of an adsorbate by finite differences in our DFT code, 3 runs (82 atoms): 352 to 1,074 s each on 16 vCPUs (AMD EPYC, Intel Xeon)."]}